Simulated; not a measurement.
{"formula": "Sr5Zn2Ga", "space_group": "I4/mcm", "property": "relaxed structure and formation energy", "method": {"name": "r²SCAN", "program": "dft", "known_error": "On alloys and other crystals with few anions or none in our tests, it missed measured formation enthalpies by 0.05 eV per atom and volumes by 1.5% on average. Its competing phases and elements may have used any of our builds. Put on one zero, their energies agreed within 0.13 meV per atom in nine of ten, but about one magnetic run in fifty ended in another state."}, "notes": ["A learned potential took the relaxation's first steps, and DFT finished it. No distortion of lower symmetry was looked for, except any that an order of spins or orbitals brings, so the crystal may be unstable against one.", "The hull is built from a list of measured and predicted phases of these elements, in the same method. Most of those were relaxed by a learned potential and then loosely by DFT, which in a few left the potential's cell as it was.", "The states at the Fermi level are averaged over about 0.1 eV.", "A label such as Sr1 counts that element's sites, in the structure's order.", "The formation energy is relative to fcc Sr (ferromagnetic in r²SCAN, unlike the real metal; the moments lower that metal by about 8 meV per Sr atom), hcp Zn and α-Ga.", "Our list of phases has no other structure of this formula, so none was compared.", "r²SCAN can give a metal moments that are too large, or that the real one lacks, and can choose the wrong order."], "caution": "Some of these results are doubtful; see the notes after them.", "values": {"formation_energy_eV_per_atom": -0.223, "energy_above_hull_meV_per_atom": 6, "cohesive_energy_eV_per_atom": 2.07, "band_gap_eV": 0.0, "states_at_fermi_level_per_eV_per_atom": 0.55, "unenhanced_sommerfeld_coefficient_mJ_per_K2_per_mol_of_atoms": 1.29, "density_g_per_cm3": 3.73, "volume_Å3_per_atom": 35.51, "magnetic_order": "ferromagnetic", "kind_of_order_is_decided_in_this_method": false, "net_moment_μB_per_formula_unit": 0.34, "dimensions_of_bonding": 3, "is_polar": false, "nearest_neighbours_Å": {"Zn–Zn": 2.41, "Sr–Zn": 3.34, "Sr–Ga": 3.45}, "neighbours": {"Sr1": "4 Zn at 3.34 Å and 8 Sr at 3.92 Å", "Sr2": "2 Ga at 3.45 Å, 3 Zn (2 at 3.51 and 1 at 3.54 Å) and 8 Sr at 3.80 to 4.23 Å", "Zn": "1 Zn at 2.41 Å and 8 Sr (2 at 3.34, 4 at 3.51 and 2 at 3.54 Å)", "Ga": "8 Sr at 3.45 Å"}, "lowest_mixture_of_other_formulas": [{"formula": "SrZn", "space_group": "Pnma", "share_of_atoms": 0.5, "formation_energy_eV_per_atom": -0.201, "structure_is_from": "the Materials Project"}, {"formula": "Sr8Ga7", "space_group": "P2_13", "share_of_atoms": 0.268, "formation_energy_eV_per_atom": -0.481, "structure_is_from": "the Materials Project"}, {"formula": "Sr", "share_of_atoms": 0.232}], "energy_above_that_mixture_meV_per_atom": 6}, "structure": {"cell": {"a": 8.158, "c": 17.078}, "sites": [["Sr", "4c", 0, 0, 0], ["Sr", "16l", 0.1819, 0.6819, 0.1488], ["Zn", "8h", 0.3954, 0.8954, 0], ["Ga", "4a", 0, 0, 0.25]], "relaxed_in": "r²SCAN", "before_relaxation": {"source": "a calculated one from the Alexandria database", "space_group": "I4/mcm", "cell": {"a": 8.164, "c": 17.255}, "sites": [["Sr", "4c", 0, 0, 0], ["Sr", "16l", 0.18, 0.68, 0.1495], ["Zn", "8h", 0.392, 0.892, 0], ["Ga", "4a", 0, 0, 0.25]]}}, "notes_on_the_results": {"notes": ["The relaxed crystal is itself among the listed phases, one from Alexandria.", "The magnetic order is undecided, since no order with opposed spins was tried."]}, "run_times": {"relaxation_and_ground_state": ["The learned potential PET-MAD, first guess at the structure, which DFT may not use (16 atoms): 12 s on 4 vCPUs (AMD EPYC).", "r²SCAN single point, 2 runs (16 atoms): 14 s (75 k-points, light settings) and 16 s (16 k-points, spin-polarised) on 4 vCPUs.", "r²SCAN single point, 2 runs (16 atoms, 75 k-points, spin-polarised, light settings): 9 to 12 s each on 16 vCPUs.", "r²SCAN relaxation, 3 runs (16 atoms): from 9 s (144 k-points, 3 steps) to 36 s (144 k-points, spin-polarised, 2 steps) on 16 vCPUs, summing to 79 s.", "r²SCAN single point with band energies (16 atoms, 144 k-points, bands at 61 k-points, spin-polarised): 87 s on 16 vCPUs (Intel Xeon).", "Together these used 53 vCPU-minutes."]}}